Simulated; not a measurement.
{"formula": "C11H14ClNOS", "space_group": "P2_1", "property": "effective masses", "method": {"name": "r²SCAN+rVV10 without spin–orbit coupling or phonons, as the bare bands' conductivity masses, averaged over each edge's carriers at 300 K", "program": "The DFT code and BoltzTraP2 26.3.1"}, "notes": ["A carrier's mass is the harmonic mean over directions.", "The distance to the next band is the least at one k-point, among the states within 0.1 eV of the edge.", "A density-of-states mass gives the effective density of states at 300 K, and can lie under the conductivity mass where a band isn't parabolic.", "Values are capped at 50 mₑ. A heavier mass is only rough, and the interpolation's noise can make it far too light.", "Coordinates of k are in the reciprocal axes of the conventional cell.", "The remaining notes are on the crystal's structure and ground state.", "In a crystal of molecules, the gap in r²SCAN+rVV10 was typically 35 to 45% narrower than by G₀W₀ in our tests."], "structure": {"cell": {"a": 5.308, "b": 9.87, "c": 11.183, "beta": 101.49}, "sites": [["C", "2a", 0.0371, -0.02, 0.0736], ["C", "2a", 0.1493, 0.9229, 0.3993], ["C", "2a", 0.1629, 0.1814, 0.3976], ["C", "2a", 0.2045, 0.5, 0.0123], ["C", "2a", 0.3075, 0.0493, 0.391], ["C", "2a", 0.3399, 0.0367, 0.8205], ["C", "2a", 0.2985, 0.3979, 0.096], ["C", "2a", 0.3438, 0.6209, 0.014], ["C", "2a", 0.43, 0.1403, 0.9023], ["C", "2a", 0.4722, 0.9152, 0.8207], ["C", "2a", 0.4439, 0.547, 0.5135], ["H", "2a", -0.0254, 0.1799, 0.3371], ["H", "2a", 0.0342, 0.424, 0.6653], ["H", "2a", 0.1423, 0.8855, 0.0674], ["H", "2a", 0.1112, 0.9161, 0.4917], ["H", "2a", 0.1389, 0.1968, 0.4915], ["H", "2a", 0.2565, 0.8329, 0.3823], ["H", "2a", 0.1916, 0.3042, 0.0969], ["H", "2a", 0.2698, 0.2682, 0.3726], ["H", "2a", 0.2717, 0.6997, 0.9486], ["H", "2a", 0.3266, 0.2351, 0.8977], ["H", "2a", 0.3979, 0.8359, 0.7564], ["H", "2a", 0.3236, 0.635, 0.5215], ["H", "2a", 0.3334, 0.4554, 0.5211], ["H", "2a", 0.508, 0.0492, 0.5772], ["O", "2a", 0.5159, 0.9064, 0.2284], ["N", "2a", 0.1252, 0.0699, 0.154], ["S", "2a", 0.4163, 0.045, 0.2419], ["Cl", "2a", 0.0566, 0.0613, 0.7152]], "relaxed_in": "r²SCAN+rVV10", "starting_structure": "a measured one from the Crystallography Open Database"}, "values": {"electron_mass_mₑ": 3.5, "electron_masses_by_direction_mₑ": {"at 3° from a": 1.8, "along b": 4.4, "at 3° from the normal to the ab plane": 12}, "electron_density_of_states_mass_mₑ": 3.1, "effective_density_of_conduction_states_at_300_K_per_cm3": 1.4e+20, "conduction_bottom_at": "zone-boundary point k = (0.5, 0, −0.5)", "distance_to_the_next_conduction_band_eV": 0.0, "hole_mass_mₑ": 18, "hole_masses_by_direction_mₑ": {"at 3° from a": 7.9, "along b": 38, "at 3° from the normal to the ab plane": "over 50"}, "hole_density_of_states_mass_mₑ": 11, "effective_density_of_valence_states_at_300_K_per_cm3": 9.7e+20, "valence_top_at": "zone-boundary point k = (0, 0, 0.5)", "distance_to_the_next_valence_band_eV": 0.0}, "ground_state": {"method": "r²SCAN+rVV10", "program": "dft", "energy_above_hull_meV_per_atom": 220, "magnetic_order": "none"}, "notes_on_the_results": {"notes": ["Holes, whose edge lies at the zone-boundary point k = (0, 0, 0.5): 7.86 mₑ at 3° from a, 37.9 along b and 56 at 3° from the normal to the ab plane, with a harmonic mean of 17.5. Their density-of-states mass, with all bands and valleys, is 11.4 mₑ. At the edge's own wavevector, the next band lies 0.04 eV lower. Among the states within 0.1 eV of the edge, that vertical distance falls to zero.", "The remaining notes are on the crystal's structure and ground state.", "Its volume ends 10% smaller than in the measured structure from which it began. The calculation leaves out thermal and zero-point expansion."], "on_the_method": {"known_error": "We have no test on crystals of molecules or on bands as narrow as its electrons' and holes', whose masses depend strongly on the functional, and whose real carriers often hop as small polarons."}}, "run_times": {"this_property": ["r²SCAN+rVV10 single point with band energies, 5 runs (58 atoms, 20 k-points): from 18 s (bands at 36 k-points) to 79 s (bands at 320 k-points) on 16 vCPUs, summing to 3.9 min.", "BoltzTraP2, band interpolation and Boltzmann transport (58 atoms, 4 bands, 202 irreducible k-points): 3 s on 4 vCPUs (AMD EPYC).", "Together these used 62 vCPU-minutes."]}}